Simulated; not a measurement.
{"formula": "Ba11Bi9O30", "space_group": "P-1", "property": "orbital make-up of the electronic states", "method": {"name": "r²SCAN, with Löwdin's projections of the states", "program": "our DFT code", "known_error": "In our tests on 61 crystals, our DFT code and VASP agreed within 0.05 eV on a centre and 1 point on a share nine times in ten, but another choice of orbitals often changes a share by 10 to 60% of itself, and typically moves a centre by 0.1 eV, or by 0.3 for an early metal's d and 0.7 for a metal's p."}, "notes": ["Our DFT code projects the states on free atoms' orbitals, made orthogonal by Löwdin's method, and our own script averages over energy, so counts and shares are approximate.", "A shell's centre is the mean energy of the middle 80% of its filled states, over all its element's atoms, and its marks are the means around their 10% and 90% points. Its count includes its share of the bonds, so a formally empty shell has one too.", "What a shell has below the lowest energy that is counted, as in the 2s bands of N, O and F, is left out, so its count can be short.", "Energies are from the Fermi level, and states are counted down to −12 eV, or −17 for Ba 5p and Bi 6s. A shell may have gaps between its marks, so its centre is a mean and needn't be a level. Weight in a distant band can pull a mark far out, and the centre too.", "Densities of states are of both spins, and are converged to about 5%, except beside narrow peaks and in dips. Those at the Fermi level are averaged over about 0.1 eV, so beside a steep edge they take in its tail.", "The rest of the states lies in shells that aren't named, such as most elements' outer s, or in no orbital, as between the atoms. Most metals' empty p shells aren't projected on, so their neighbours' counts and shares take in part of that weight.", "The empty d shell of Ba is projected on for the shares, and not for the counts.", "The d shell of Ba is wide enough to take in part of the neighbours' states, so its weight at the Fermi level can be too high.", "These states are calculated without spin–orbit coupling, which would split Ba 5p and Bi 6p."], "caution": "The crystal's structure or ground state is in some doubt; see the notes after the results.", "structure": {"cell": {"a": 8.767, "b": 10.662, "c": 10.698, "alpha": 80.28, "beta": 66.08, "gamma": 66.43}, "sites": [["Ba", "1a", 0, 0, 0], ["Ba", "2i", 0.0402, 0.3047, 0.1079], ["Ba", "2i", 0.1526, 0.895, 0.3015], ["Ba", "2i", 0.2482, 0.5022, 0.4999], ["Ba", "2i", 0.3609, 0.0935, 0.696], ["Ba", "2i", 0.4488, 0.6932, 0.9009], ["Bi", "1d", 0.5, 0, 0], ["Bi", "2i", 0.0977, 0.596, 0.2049], ["Bi", "2i", 0.1987, 0.2002, 0.4014], ["Bi", "2i", 0.306, 0.7947, 0.5955], ["Bi", "2i", 0.3945, 0.3969, 0.8017], ["O", "2i", 0.0084, 0.2048, 0.8502], ["O", "2i", 0.0294, 0.3439, 0.5855], ["O", "2i", 0.0677, 0.7779, 0.6014], ["O", "2i", 0.1344, 0.4387, 0.7788], ["O", "2i", 0.1998, 0.3871, 0.2657], ["O", "2i", 0.2301, 0.5288, 0.9953], ["O", "2i", 0.2105, 0.0054, 0.531], ["O", "2i", 0.1841, 0.8479, 0.7976], ["O", "2i", 0.2956, 0.9423, 0.0206], ["O", "2i", 0.3391, 0.6178, 0.1874], ["O", "2i", 0.3739, 0.2007, 0.9234], ["O", "2i", 0.3563, 0.0716, 0.2093], ["O", "2i", 0.3994, 0.5857, 0.6577], ["O", "2i", 0.4355, 0.7383, 0.3853], ["O", "2i", 0.4544, 0.183, 0.4203]], "relaxed_in": "r²SCAN", "starting_structure": "a calculated one from the Materials Project"}, "values": {"filled_shells": {"Ba 5p": {"electrons_per_atom": 5.9, "centre_eV": -11.78, "lower_mark_eV": -12.0, "upper_mark_eV": -10.6}, "Bi 6s": {"electrons_per_atom": 1.3, "centre_eV": -9.03, "lower_mark_eV": -11.1, "upper_mark_eV": -2.0}, "Bi 6p": {"electrons_per_atom": 1.2, "centre_eV": -4.58, "lower_mark_eV": -6.7, "upper_mark_eV": -2.8}, "O 2p": {"electrons_per_atom": 5.1, "centre_eV": -2.64, "lower_mark_eV": -5.6, "upper_mark_eV": -1.6}}, "states_at_the_fermi_level_per_eV_per_atom": 0.14, "mean_states_per_eV_per_atom_in_ranges_from_the_fermi_level": {"−1.5 to 0 eV": 0.17, "−0.3 to 0 eV": 0.13, "0 to 0.3 eV": 0.067, "0 to 1.5 eV": 0.055}, "shares_at_the_fermi_level_percent": {"O 2p": 70, "Bi 6s": 22, "Bi 6p": 3, "Ba 5d": 1, "the rest": 4}, "states_at_the_fermi_level_per_eV_per_atom_of_its_element": {"Ba 5d": 0.008, "Bi 6s": 0.16, "Bi 6p": 0.02, "O 2p": 0.16}}, "ground_state": {"method": "r²SCAN", "program": "our DFT code", "energy_above_hull_meV_per_atom": 3, "magnetic_order": "none"}, "notes_on_the_results": {"notes": ["Within 1.5 eV of the Fermi level the density of states, per eV and atom and averaged over about 0.1 eV, is highest (0.87) at the lower end of that range. Unaveraged, it is under 0.002, as in a gap or a very light band, from about +0.24 to +0.89 eV.", "The remaining notes are on the crystal's structure and ground state.", "The crystal's relaxation moved far from the starting structure.", "The ground state's Fermi level lies about 0.2 eV below a gap of about 0.7 eV, with 1 hole between them for every 50 atoms.", "By the formula's charges, its Bi has a partly filled s shell, so in the real crystal those ions may split into two valences and open a gap. In our tests BaBiO₃, SrBiO₃ and BiO₂ were metals with one Bi site, but had gaps in lower forms with two."]}, "run_times": {"this_property": ["Our DFT code, r²SCAN single point with density of states, 2 runs (50 atoms, 80 k-points, 441-point k-mesh for the density of states): 9.8 to 10 min each on 16 vCPUs (AMD EPYC).", "Of these, the runs added for the analysis of the shells (methods run: r²SCAN) used 2.6 vCPU-hours.", "Of these, the runs added for the analysis of the Fermi level (methods run: r²SCAN) used 2.7 vCPU-hours.", "A calculation may also rest on runs that weren't added for it."]}}